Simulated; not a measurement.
{"material": "amorphous Ta₅₁Al₃₁Nb₁₈ oxide", "nominal_atomic_percent": {"Al": 9.72, "Nb": 5.64, "O": 68.65, "Ta": 15.99}, "how_its_cells_were_made": "The learned potential PET-MAD-S 1.6 cooled 6 melts of about 101 atoms (starting temperature 4000 to 4500 K) at 89 to 98 K/ps, with its pressure corrected to DFT's, to 45% of their starting temperature, and then to 300 K in a few ps. VASP, in r²SCAN+rVV10 without spin, then relaxed each glass's atoms and volume at 0 K. Springs kept the hot anions from pairing. So fast a quench leaves more disorder than a real glass has, and the composition may really crystallise or unmix.", "cell": "Number 1 of 6. One cell's values scatter about the glass's.", "atoms_in_the_cell": {"Al": 10, "Nb": 6, "O": 70, "Ta": 16}, "structure": {"method": "A learned potential's quench, last relaxed in r²SCAN+rVV10 by our DFT code.", "cubic_cell_side_angstrom": 11.399, "positions_angstrom": {"Al": [[0.07, 3.22, 4.49], [0.46, 9.74, 2.9], [5.32, 5.97, 7.93], [7.35, 9.24, 4.69], [10.31, 3.44, 9.65], [6.99, 8.72, 7.61], [7.05, 0.11, 8.66], [9.41, 10.69, 0.91], [9.47, 10.36, 6.94], [6.9, 1.19, 2.14]], "Nb": [[0.98, 7.29, 0.28], [2.83, 7.47, 6.52], [7.7, 6.17, 5.62], [7.49, 8.11, 11.0], [2.64, 0.73, 1.52], [10.6, 0.36, 9.45]], "O": [[5.64, 9.38, 4.52], [4.47, 0.8, 8.62], [9.83, 1.83, 10.18], [11.05, 5.85, 8.01], [5.74, 0.1, 2.8], [11.05, 11.23, 7.54], [0.19, 7.8, 9.99], [10.27, 2.23, 3.38], [10.66, 6.73, 0.85], [2.28, 11.19, 6.92], [0.64, 3.68, 9.75], [3.21, 2.92, 8.4], [9.96, 11.38, 5.38], [10.32, 10.62, 2.45], [5.07, 5.14, 0.69], [0.23, 4.76, 5.46], [5.32, 6.37, 9.62], [11.02, 4.02, 0.93], [10.21, 3.17, 7.93], [6.08, 10.23, 7.82], [10.46, 10.64, 10.9], [1.35, 2.02, 0.54], [4.01, 8.94, 6.67], [1.18, 3.55, 3.15], [3.17, 9.46, 3.51], [8.45, 0.59, 1.56], [11.02, 8.25, 3.66], [4.63, 0.17, 5.75], [8.3, 5.14, 7.18], [9.35, 4.67, 10.38], [1.37, 8.45, 1.76], [3.18, 0.72, 3.28], [8.77, 11.14, 8.44], [1.47, 6.36, 3.44], [8.01, 6.52, 0.32], [7.78, 1.9, 3.57], [0.88, 10.49, 4.48], [6.02, 2.29, 1.16], [2.9, 3.93, 10.99], [1.87, 8.35, 7.99], [4.11, 7.18, 1.84], [3.53, 7.09, 4.76], [0.89, 7.25, 6.0], [1.29, 10.98, 1.79], [9.61, 6.45, 5.61], [8.3, 4.04, 1.74], [3.84, 10.74, 0.78], [7.71, 8.33, 9.17], [3.36, 2.92, 1.82], [5.6, 4.34, 7.39], [3.63, 6.16, 7.45], [5.47, 3.28, 10.04], [0.76, 1.93, 5.49], [8.04, 9.39, 6.33], [1.02, 0.94, 9.48], [10.27, 8.84, 7.49], [3.63, 1.48, 10.97], [6.39, 11.24, 10.33], [2.81, 7.34, 10.78], [7.39, 4.72, 4.47], [5.66, 8.34, 0.02], [3.78, 9.94, 9.3], [7.59, 7.54, 4.38], [1.65, 5.68, 0.94], [9.61, 3.46, 5.3], [6.74, 1.71, 8.02], [8.39, 9.32, 0.61], [6.41, 7.1, 6.99], [10.05, 5.23, 3.25], [8.01, 10.58, 3.86]], "Ta": [[2.89, 7.65, 3.08], [1.48, 3.78, 1.37], [9.5, 5.17, 0.75], [4.06, 10.7, 7.4], [8.74, 3.67, 3.57], [5.21, 2.77, 8.32], [4.52, 11.18, 10.45], [10.11, 4.64, 6.83], [0.7, 0.18, 5.94], [11.22, 6.54, 4.33], [9.31, 0.46, 3.59], [2.08, 2.56, 9.86], [4.55, 10.79, 4.0], [0.13, 7.67, 8.07], [4.51, 6.81, 11.27], [4.66, 3.34, 0.46]]}}, "density": {"method": "The volume that VASP's r²SCAN+rVV10 gave after the learned potential's quench.", "known_error": "It was 4% from the measured density (root mean square) in 45 oxide glasses and dense films.", "g_per_cm3": 5.43}, "thermal_conductivity": {"method": "Calculated by the harmonic theory of Allen and Feldman, in r²SCAN+rVV10 without spin, by our plane-wave PAW DFT code. That relaxed the cell's atoms again at its volume, to 0.003 eV/Å, and found its force constants by perturbation theory, at 500 eV and Γ. They were interpolated to 4×4×4 wavevectors, with the long-ranged forces of the Born charges. A mode's diffusivity sums its couplings to the others by the heat flux, and we gave that sum's delta function a Gaussian's standard deviation of 1.2 meV, which is four spacings of the lower half of the modes. The modes have Bose–Einstein statistics, and the structure is frozen at every temperature. Anharmonicity, the long free paths of sound waves, any electrons' heat and a film's interfaces are left out.", "known_error": "It usually reads low, and it failed its check on films. For about 55 bulk oxide glasses at room temperature, it gave a median 0.8 of the measured value, and 0.65 to 1.1 for eight in ten. About a quarter of those were measured as diffusivities, which we multiplied by our own heat capacities. For 19 oxide and nitride films the median was 0.8 too, but that range was 0.5 to 1.6, and it predicted the changes between one laboratory's films no better than assuming none. In–Zn and In–Ga–Zn oxides read 0.45 to 0.75, and no oxide of Hf or Zr could be checked. Other temperatures are nearly unchecked, and the cold values can be much lower still, as Si₃N₄'s was at 100 K.", "at_300_k_w_per_m_k": 0.613, "along_x_y_and_z_at_300_k_w_per_m_k": [0.603, 0.601, 0.634], "by_temperature_w_per_m_k": {"100 K": 0.311, "150 K": 0.421, "200 K": 0.502, "250 K": 0.565, "300 K": 0.613, "400 K": 0.678, "500 K": 0.718, "600 K": 0.743}}, "dielectric_response": {"method": "Perturbation theory in r²SCAN+rVV10 by our DFT code, on a shifted 2×2×2 mesh, with the ions' part from the harmonic modes at Γ. One soft mode can dominate that part in a cell.", "known_error": "These weren't themselves checked against measurements. In 356 oxide cells both constants were a median 2% above those of a method in VASP, whose static constant erred by about 25% against measured oxides. That one was 1.6 to 1.8 times too high for five of nine films with much La or Zr, and only 0.4 to 0.6 of the four highest measured constants, those of Nb₂O₅, SrTa₂O₆, LaLuO₃ and a bismuth borate.", "electronic_dielectric_constant": 3.53, "static_dielectric_constant": 11.7, "mean_born_charges_e": {"Al": 3.28, "Nb": 5.17, "O": -2.17, "Ta": 5.49}}, "run_times": ["r²SCAN+rVV10 relaxation, perturbation theory with a field and Allen–Feldman sums in our DFT code (102 atoms): 592 s on 16 vCPUs (AMD EPYC)."]}